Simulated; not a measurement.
{"formula": "CsNpCl6", "space_group": "R-3m", "property": "effective masses", "method": {"name": "r²SCAN+rVV10 without spin–orbit coupling or phonons, as the bare bands' conductivity masses, averaged over each edge's carriers at 300 K", "program": "The DFT code and BoltzTraP2 26.3.1"}, "notes": ["A carrier's mass is the harmonic mean over directions.", "The distance to the next band is the least at one k-point, among the states within 0.1 eV of the edge.", "The masses are averaged over magnetic domains.", "The moments are held in their order, which a real crystal may have lost at 300 K. Another order, even of nearly the same energy, can halve or double a heavy mass.", "Values are capped at 50 mₑ. A heavier mass is only rough, and the interpolation's noise can make it far too light.", "In reality an actinide's 5f bands are much changed by spin–orbit coupling and by correlation, which are left out, so the figures for any edge that is made of them are only a rough guide.", "The remaining notes are on the crystal's structure and ground state.", "A partly filled 5f shell has several states in r²SCAN, and a calculation can end in one that is up to 0.1 eV per atom above the lowest, with another gap and another ranking of the magnetic orders.", "The ground state's moments on neptunium are the spins alone, without the orbital moments that spin–orbit coupling brings. The real moments on neptunium, and their order, may be quite different, or they may vanish.", "r²SCAN puts the filled 5f levels of neptunium too high and the empty ones too low, so the real gap may be much wider than r²SCAN's, as it was by 1.5 to 2 eV in our tests of three dioxides.", "With spin–orbit coupling a gap in r²SCAN+rVV10 is usually too narrow, so it needn't be nearer the real one than the gap without.", "r²SCAN+rVV10 can choose the wrong magnetic order, or give one to a crystal that really has none."], "caution": "Some of these results are doubtful; see the notes after them.", "values": {"electron_mass_mₑ": 5.5, "electron_masses_by_direction_mₑ": {"in the ab plane": 3.8, "along c": "over 50"}, "electron_density_of_states_mass_mₑ": 7.3, "effective_density_of_conduction_states_at_300_K_per_cm3": 4.9e+20, "distance_to_the_next_conduction_band_of_its_spin_eV": 0.02, "hole_mass_mₑ": 17, "hole_masses_by_direction_mₑ": {"in the ab plane": 12, "along c": "over 50"}, "hole_density_of_states_mass_mₑ": 11, "effective_density_of_valence_states_at_300_K_per_cm3": 8.8e+20, "distance_to_the_next_valence_band_of_its_spin_eV": 0.22}, "structure": {"cell": {"a": 6.959, "c": 19.218}, "sites": [["Cs", "3a", 0, 0, 0], ["Np", "3b", 0, 0, 0.5], ["Cl", "18h", 0.1685, 0.8315, 0.4231]], "relaxed_in": "r²SCAN+rVV10", "starting_structure": "a calculated one from the Alexandria database"}, "ground_state": {"method": "r²SCAN+rVV10", "program": "dft", "energy_above_hull_meV_per_atom": 36, "magnetic_order": "antiferromagnetic"}, "notes_on_the_results": {"notes": ["Electrons: 3.77 mₑ in the ab plane and 59 along c, with a harmonic mean of 5.48. Their density-of-states mass, with all bands and valleys, is 7.26 mₑ. At the edge's own wavevector, the next band of its spin lies 0.15 eV higher. Among the states within 0.1 eV of the edge, that vertical distance falls to about 0.02 eV.", "Holes: 11.8 mₑ in the ab plane and 100 along c, with a harmonic mean of 16.7. Their density-of-states mass, with all bands and valleys, is 10.7 mₑ. At the edge's own wavevector, the next band of its spin lies 0.39 eV lower. Among the states within 0.1 eV of the edge, that vertical distance falls to about 0.22 eV.", "The gap of these bands, 1.07 eV, is well under HSE06's, 2.67, so their edges may be other states than the real ones, or have other shapes.", "The magnetic cell is twice as large as the crystal's primitive cell. That folds the bands, so the next band can be the same one, brought from another wavevector.", "The remaining notes are on the crystal's structure and ground state.", "Another structure of this formula, one from Alexandria in space group R-3m too but with its atoms arranged differently, lies 28 meV per atom below the crystal."], "on_the_method": {"known_error": "We have no test on magnets or on bands as narrow as its electrons' and holes', whose masses depend strongly on the functional, and whose real carriers often hop as small polarons."}}, "run_times": {"this_property": ["r²SCAN+rVV10 single point with band energies, 5 runs (16 atoms, 100 k-points, spin-polarised): from 79 s (bands at 33 k-points) to 4.1 min (bands at 320 k-points) on 16 vCPUs (Intel Xeon), summing to 13 min.", "BoltzTraP2, band interpolation and Boltzmann transport (16 atoms, 12 bands, 413 irreducible k-points): 4 s on 4 vCPUs (AMD EPYC).", "Together these used 3.4 vCPU-hours."]}}